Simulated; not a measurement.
{"formula": "SrIr2Zn5", "space_group": "Immm", "property": "orbital make-up of the electronic states", "method": {"name": "r²SCAN, with Löwdin's projections of the states", "program": "our DFT code", "known_error": "In our tests on 61 crystals, our DFT code and VASP agreed within 0.05 eV on a centre and 1 point on a share nine times in ten, but another choice of orbitals often changes a share by 10 to 60% of itself, and typically moves a centre by 0.1 eV, or by 0.3 for an early metal's d and 0.7 for a metal's p."}, "notes": ["Our DFT code projects the states on free atoms' orbitals, made orthogonal by Löwdin's method, and our own script averages over energy, so counts and shares are approximate.", "A shell's centre is the mean energy of the middle 80% of its filled states, over all its element's atoms, and its marks are the means around their 10% and 90% points. Its count includes its share of the bonds, so a formally empty shell has one too.", "In our tests against measurement (in arXiv:1505.05245 and arXiv:2007.11150), r²SCAN put the d states of Zn and Cd 1.6 to 3.2 eV too high.", "Energies are from the Fermi level, and states are counted down to −12 eV, or −17 for Zn 3d. A shell may have gaps between its marks, so its centre is a mean and needn't be a level. Weight in a distant band can pull a mark far out, and the centre too.", "Densities of states are of both spins, and are converged to about 5%, except beside narrow peaks and in dips. Those at the Fermi level are averaged over about 0.1 eV, so beside a steep edge they take in its tail.", "The empty d shell of Sr is projected on for the shares, and not for the counts.", "The d shell of Sr is wide enough to take in part of the neighbours' states, so its weight at the Fermi level can be too high.", "These states are calculated without spin–orbit coupling, which would split Ir 5d."], "caution": "Some of these results are doubtful; see the notes after them.", "values": {"filled_shells": {"Ir 5d": {"electrons_per_atom": 8.7, "centre_eV": -2.4, "lower_mark_eV": -4.9, "upper_mark_eV": -1.1}, "Zn 3d": {"electrons_per_atom": 10.0, "centre_eV": -7.18, "lower_mark_eV": -7.6, "upper_mark_eV": -6.7}}, "states_at_the_fermi_level_per_eV_per_atom": 0.35, "mean_states_per_eV_per_atom_in_ranges_from_the_fermi_level": {"−1.5 to 0 eV": 0.49, "−0.3 to 0 eV": 0.36, "0 to 0.3 eV": 0.37, "0 to 1.5 eV": 0.4}, "shares_at_the_fermi_level_percent": {"Ir 5d": 29, "Sr 4d": 17, "Zn 3d": 2, "the rest": 53}, "states_at_the_fermi_level_per_eV_per_atom_of_its_element": {"Sr 4d": 0.47, "Ir 5d": 0.41, "Zn 3d": 0.01}}, "structure": {"cell": {"a": 4.136, "b": 7.392, "c": 10.013}, "sites": [["Sr", "2a", 0, 0, 0], ["Ir", "4j", 0.5, 0, 0.2584], ["Zn", "2d", 0.5, 0, 0.5], ["Zn", "8l", 0, 0.1813, 0.3249]], "relaxed_in": "r²SCAN", "starting_structure": "a calculated one from the Alexandria database"}, "ground_state": {"method": "r²SCAN", "program": "our DFT code", "energy_above_hull_meV_per_atom": 76, "magnetic_order": "none"}, "notes_on_the_results": {"notes": ["Within 1.5 eV of the Fermi level the density of states, per eV and atom and averaged over about 0.1 eV, is highest (0.92) at the lower end of that range. Within 1.5 eV of the Fermi level it is lowest (0.33) at −0.55 eV.", "The rest of the states lies in shells that aren't named, such as most elements' outer s, or in no orbital, as between the atoms. At the Fermi level it is so large that the named shells are a poor description. Most metals' empty p shells aren't projected on, so their neighbours' counts and shares take in part of that weight."]}, "run_times": {"this_property": ["Our DFT code, r²SCAN single point with density of states, 2 runs (8 atoms, 10×10×10 k-mesh, 18×18×18 k-mesh for the density of states): 47 to 51 s each on 16 vCPUs (AMD EPYC).", "Of these, the runs added for the analysis of the shells (methods run: r²SCAN) used 13 vCPU-minutes.", "Of these, the runs added for the analysis of the Fermi level (methods run: r²SCAN) used 14 vCPU-minutes.", "A calculation may also rest on runs that weren't added for it."]}}